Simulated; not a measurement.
{"formula": "KTcO4", "space_group": "I4_1/a", "property": "point defect", "of": {"defect": "Cl on O's site"}, "method": {"name": "r²SCAN supercell at one k-point, searched from several starting structures in PBEsol, relaxed in VASP, given its energies by single points in our DFT code, corrected for its size, and set against HSE06's band edges", "program": "VASP 6.6.1 for the supercells' structures, with our DFT code for their energies, our DFT code for the band edges and the permittivity, and pydefect 0.10.1 for the correction", "known_error": "Twenty donors' levels were 0.15 eV from measured ones on average, but the seven deeper than 0.1 eV were 0.4 off and the worst 1.4; formation energies were 0.5 eV off for Schottky and Frenkel pairs, nearly all in halides, and a like calculation of neutral oxygen vacancies was 0.8 eV off. All those tests but the oxygen vacancies' had VASP's energies for the supercells, and not our DFT code's. The cells weren't relaxed again in our DFT code, which would usually change the energies only slightly. A capture's relaxation and emission peak are more sensitive to that."}, "notes": ["Charges from +1 to −1 were calculated, in a supercell of 60 atoms whose images lie 10.9 Å apart. There, at one mean-value k-point, away from Γ, VASP relaxed eleven defect structures with PBEsol, and then, with r²SCAN, the best at each charge that the defect held. A relaxation stops, often at its first step in the second functional, once it is predicted to gain under 4 meV more in the first or 8 meV in the second, and that gain is counted. One that runs out of steps may have up to 50 meV left. The size correction (after Kumagai and Oba) uses a static permittivity of 4.8 to 5.6 by axis.", "The remaining notes are on the crystal's structure and ground state.", "The gap in r²SCAN is typically 20 to 30% too narrow, by our tests."], "caution": "Some of these results are doubtful; see the notes after them.", "values": {"host_band_gap_eV": 4.77, "stable_charges": [1, 0, -1], "transition_levels": [{"charges": "+1/0", "above_valence_band_eV": 2.79, "below_conduction_band_eV": 1.98}, {"charges": "0/-1", "above_valence_band_eV": 4.38, "below_conduction_band_eV": 0.39}], "formation_energy_with_fermi_level_at_valence_band_top_eV": {"+1": -1.2, "0": 1.59, "-1": 5.97}, "formation_energy_with_fermi_level_in_mid_gap_eV": 1.19, "growth_for_these_energies": {"favours_the_defect": "most", "chemical_potentials_from_elements_at_0_K_eV": {"Cl": -1.2, "O": -1.41}, "in_equilibrium_with": ["Cl₂ gas at 1000 K and 1 bar", "solid KCl from the Materials Project", "solid TcO₂ from the Materials Project"]}, "unpaired_electrons": {"+1": 0, "0": 1, "-1": 0}, "capture_of_a_carrier": {"charge_before": 0, "captures": "hole", "zero_phonon_line_eV": 2.79, "relaxation_energy_eV": 1.01, "mean_phonon_energy_meV": 53, "huang_rhys_factor": 18.8, "classical_barrier_to_nonradiative_capture_eV": 0.79, "emission_peak_if_radiative_eV": 1.78, "emission_width_at_300_K_eV": 0.62}}, "structure": {"origin_choice": 2, "cell": {"a": 5.657, "c": 12.62}, "sites": [["K", "4a", 0, 0.25, 0.125], ["Tc", "4b", 0, 0.25, 0.625], ["O", "16f", 0.1198, 0.0314, 0.7024]], "relaxed_in": "r²SCAN", "starting_structure": "a calculated one from the Materials Project"}, "ground_state": {"method": "r²SCAN", "program": "our DFT code", "energy_above_hull_meV_per_atom": 0, "magnetic_order": "none"}, "notes_on_the_results": {"notes": ["Aligned by the mean electrostatic potential, HSE06's valence-band top lies 0.70 eV below r²SCAN's, and its conduction-band bottom 0.35 eV above r²SCAN's, whose gap is 3.72 eV with the supercell's settings. Unless it is said below, a deep level stays put while those edges move, so its depth changes by that edge's shift.", "The formation energies and levels are from single points in our DFT code with r²SCAN, at the same k-point, on the structures that VASP relaxed: the perfect cell's and the defect's at charges of +1, 0 and −1. The elements' energies are our DFT code's too, as the chemical potentials are. The structures, the spins, the orbitals that decide which states count and the relaxation that follows a capture are VASP's. So are r²SCAN's own gap and band edges above, and the energy by which the perfect crystal traps a carrier, which therefore compares only roughly with the energies here.", "At a charge of +1, it has 1 Tc at 2.23 Å and 2 K at 3.03 to 3.06 Å, where O had 1 Tc at 1.72 Å and 2 K at 2.78 to 2.85 Å. At a charge of 0, with one unpaired electron and 67% of the atoms' spin on one Tc, it has 1 Tc at 2.35 Å and 2 K at 3.02 to 3.08 Å, where O had 1 Tc at 1.72 Å and 2 K at 2.78 to 2.85 Å, and one Tc atom has moved 0.8 Å away from the defect's site. At a charge of −1, it has 1 Tc at 2.49 Å, 2 O at 2.95 to 3.00 Å and 2 K at 3.00 to 3.06 Å, where O had 1 Tc at 1.72 Å, 2 K at 2.78 to 2.85 Å and 2 O at 2.79 to 2.82 Å, and one Tc atom has moved 1.0 Å away from the defect's site.", "At a charge of 0 the defect can capture a hole from the valence-band top, which frees 2.79 eV. The atoms then move, by 5.0 amu^½ Å in mass-weighted distance, and give 1.01 eV to phonons, so the emission peaks at 1.78 eV. Of that relaxation, 0.24 eV is the correction for the cell's size, mostly for the ions' polarisation beyond it. The motion and its forces are only those within the cell. By the forces that set off that motion, the phonons' mean energy is 53 meV, and so the Huang–Rhys factor is 19. That makes the band 0.55 eV wide at half its height in the cold, and 0.62 eV at 300 K. The two states' parabolas cross 0.79 eV up, which is the classical barrier to capture without light. Any error in HSE06's gap passes into these energies. Stiff modes rule the phonons' mean energy, so the Huang–Rhys factor is a lower bound. The hole is taken from its band's edge, though by this method it first traps itself in this crystal, by 0.72 eV, which would lower the zero-phonon line by as much. In our tests in GaN, this method's emission peaks were 0.15 to 0.9 eV too low.", "Cl₂ and O₂ are taken as no richer than at 1000 K and 1 bar, and all else is at 0 K. With the Fermi level less than 1.20 eV above the valence-band top its energy is below zero, so it would form until it had pushed the Fermi level back. The supercell's shape and volume were held, and the strain around this Cl reaches its images, so the formation energies may be too high or too low.", "By this method, the last electron at a charge of −1 is bound hardly more deeply, if at all, than one that traps itself in the perfect crystal, which gains 0.62 eV with its self-interaction avoided. So it may belong or pass to the host, and that charge may not be stable. Only the nearest neighbours are listed, so longer bonds may be left out. HSE06 often makes so wide a gap too narrow, by a few tenths of an eV or, in the widest, by over 2 eV, so levels may lie further from one edge or both than is given, and one just inside the true gap may be missed. The edges' error also passes into the formation energies of charged states, and of those with a shallow or localised carrier.", "The remaining notes are on the crystal's structure and ground state.", "Learned potentials relaxed some other structures of this formula and put them higher, and DFT didn't calculate them, so one may still be lower."]}, "run_times": {"this_property": ["Our DFT code, r²SCAN single point (12 atoms, 4×4×4 k-mesh): 7 s on 4 vCPUs (AMD EPYC).", "Our DFT code, HSE06 single point (12 atoms, 32 k-points): 39 s on 16 vCPUs (AMD EPYC).", "Our DFT code, r²SCAN single point with band energies (12 atoms, 5×5×5 k-mesh, bands at 4 k-points): 7 s on 4 vCPUs (AMD EPYC).", "Our DFT code, r²SCAN DFPT Γ-point phonons, permittivity and Born charges with their ground state (12 atoms, 4×4×4 k-mesh, further k-points of its own for the field's response): 20 s on 16 vCPUs (AMD EPYC).", "pydefect, finite-size charge corrections, 12 runs: 2 to 3 s each on 4 vCPUs, summing to 26 s.", "Our DFT code, r²SCAN single point, 4 runs (60 atoms, 1 k-point): from 20 s (charged cell) to 49 s (spin-polarised) on 4 vCPUs (Intel Xeon), summing to 1.9 min.", "Its runs, timed or not, include those on the perfect crystal, and any on an element, but not those behind its hull of competing phases."]}}